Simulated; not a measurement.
{"material": "PtBi₂ on Ge(111)", "family": "metallic compounds on silicon and germanium", "design": {"semiconductor": "Ge", "face": "(111)", "contact": "PtBi2"}, "name": "PtBi₂ on Ge(111)", "semiconductor": "Ge", "semiconductor_face": "(111)", "contact": "PtBi2", "contact_structure": "relaxed from COD 9012345", "contact_space_group": "Pa-3", "spin": "none, so any magnetic order is left out", "terminating_element": null, "segregated_element": null, "method": "Periodic cells of alternating semiconductor and contact, each with two interfaces and its own orientation of the contact, which takes the strain. The learned potential PET-MAD chose each cell's endings and arrangement. Our DFT code then relaxed all but the semiconductor's middle in r²SCAN (PAW, 480 eV). That build's own runs of the bulk crystals set its energies and levels against tables of the crystals' lattices, energies of formation and HSE06 band edges. Those tables and the comparison with measurements were made beforehand, with older builds of our DFT code. The potential searched cell 2 twice, on slabs with 6 and with 12 Å of the contact, and the first structure was kept unless the second was over 0.02 J/m² lower by that potential. A barrier joins r²SCAN's Fermi level to the bulk's HSE06 band edges through the electrostatic potential in that middle, with spin–orbit coupling in the valence edge. It and the interface energy are means of the cell's two interfaces. The interface energy is against the bulk semiconductor and the strained contact, whose strain energy is the learned potential's, at the chemical potentials given, which are in the middle of any range that is left free, and against the pure element for any added atoms. That with no reservoir has each cell at the potentials that favour it least, of those that the two crystals allow. A relaxation has settled once its forces are under 0.12 eV/Å and the next step promises under 0.03 eV, or once they are under 0.35 eV/Å and two steps have gained under 0.03 eV.", "check_against_measurements": {"summary": "This method failed its comparison with measurements on such contacts. Against published barriers of 12 compound contacts on Si and Ge, half of them sputtered nitrides and most with one reading, it was 0.30 eV off (root mean square). The difference between two contacts was 0.36 eV off, which is worse than the 0.26 eV of predicting none, and had the right sign in only 7 of 18 pairs that differ by 0.2 eV or more. Three of the nitrides, including the worst miss, had an amorphous layer at the interface, which the calculation lacks, but it fails without them too. SiGe and interface energies are unchecked. So these values are this method's, and aren't known to be a real contact's.", "properties": {}}, "known_limit": "In the comparison with measurements, six of the seven contacts on Ge whose electron barriers were calculated under 0.35 eV measure 0.49 to 0.60 eV. So a low calculated electron barrier on Ge, or a high one for holes, is probably not a real contact's.", "notes": ["every interface is clean and at 0 K; the search lets the outer 3 to 4 Å of each crystal mix, which for a reactive metal can take up most or all of the contact, as that may be only 11 Å thick", "the search is short and can miss the lowest arrangement, and the barriers have no image lowering or band bending", "the k-mesh is shifted to leave out the zone's centre, so states at a band's very edge aren't sampled; a negative barrier means that the Fermi level lies in the band, and its size is rough", "VASP supplied the band edges' small steps from the k-mesh to the true extrema, and the spin–orbit shift"], "caution": "Some of these results are doubtful; see the notes after them.", "electron_barrier_eV": 0.65, "hole_barrier_eV": -0.0, "hse06_band_gap_eV": 0.65, "interface_energy_J_per_m2": 0.61, "interface_energy_with_no_reservoir_J_per_m2": 0.63, "values_are": "means over the cells", "cells_without_a_result": 0, "barrier_standard_error_eV": 0.1, "barrier_standard_error_is": "from the 0.14 eV by which such a contact's cells usually scatter", "chemical_potentials_against_the_elements_eV": {"Ge": 0.0, "Pt": -0.4, "Bi": -0.2}, "cells": [{"contact_face": "(210)", "contact_strains_percent": [6.1, 2.7], "area_angstrom2": 111.6, "formula": "Bi40Ge127Pt20", "electron_barrier_eV": 0.66, "hole_barrier_eV": -0.01, "interface_energy_J_per_m2": 0.58, "k_mesh": [4, 2, 1], "largest_force_eV_per_angstrom": 0.053, "relaxation_settled": true, "thickest_mixed_layer_angstrom": 0.0, "contact_atoms": 60, "contact_atoms_over_3.6_angstrom_from_the_semiconductors": 39, "structure_from_the_learned_potential": {"lattice_angstrom": [[0.0, 6.951, 0.0], [-16.053, 0.0, 0.0], [-0.57, -1.767, 40.818]], "species": ["Bi", "Bi", "Bi", "Bi", "Pt", "Pt", "Pt", "Pt", "Bi", "Bi", "Bi", "Bi", "Bi", "Bi", "Bi", "Bi", "Pt", "Pt", "Pt", "Ge", "Ge", "Ge", "Ge", "Ge", "Ge", "Ge", "Ge", "Ge", "Ge", "Ge", "Ge", "Ge", "Ge", "Ge", "Ge", "Ge", "Ge", "Ge", "Ge", "Ge", "Ge", "Ge", "Ge", "Ge", "Ge", "Ge", "Ge", "Ge", "Ge", "Ge", "Ge", "Ge", "Ge", "Ge", "Ge", "Ge", "Ge", "Ge", "Ge", "Ge", "Ge", "Ge", "Ge", "Ge", "Ge", "Ge", "Ge", "Ge", "Ge", "Ge", "Ge", "Ge", "Ge", "Ge", "Ge", "Ge", "Ge", "Ge", "Ge", "Ge", "Ge", "Ge", "Ge", "Ge", "Ge", "Ge", "Ge", "Ge", "Ge", "Ge", "Ge", "Ge", "Ge", "Ge", "Ge", "Ge", "Ge", "Ge", "Ge", "Ge", "Ge", "Ge", "Ge", "Ge", "Ge", "Ge", "Ge", "Ge", "Ge", "Ge", "Ge", "Ge", "Ge", "Ge", "Ge", "Ge", "Ge", "Ge", "Ge", "Ge", "Ge", "Ge", "Ge", "Ge", "Ge", "Ge", "Ge", "Ge", "Ge", "Ge", "Ge", "Ge", "Ge", "Ge", "Ge", "Ge", "Ge", "Ge", "Ge", "Ge", "Ge", "Ge", "Ge", "Ge", "Ge", "Ge", "Pt", "Pt", "Pt", "Bi", "Bi", "Bi", "Bi", "Bi", "Bi", "Bi", "Bi", "Pt", "Pt", "Pt", "Pt", "Bi", "Bi", "Bi", "Bi", "Bi", "Bi", "Bi", "Bi", "Pt", "Pt", "Bi", "Bi", "Bi", "Bi", "Pt", "Pt", "Bi", "Bi", "Bi", "Bi", "Pt", "Pt", "Bi", "Bi", "Bi", "Bi"], "cartesian_positions_angstrom": [[-12.71, 6.669, -17.28], [-4.725, 4.882, -17.08], [-0.752, 6.701, -17.256], [-8.85, 5.1, -17.149], [-3.516, 0.529, -17.527], [-11.568, 4.13, -17.43], [-8.363, 0.721, -15.966], [-0.285, 4.228, -16.013], [-3.478, 1.201, -14.875], [-14.307, 5.67, -14.675], [-0.377, 1.843, -14.691], [-11.61, 4.002, -14.622], [-10.805, 0.598, -14.523], [-6.371, 6.115, -14.391], [-2.42, 5.152, -14.43], [-7.514, 2.905, -14.436], [-9.103, 5.29, -14.324], [-4.75, 3.652, -14.364], [-11.882, 2.207, -12.4], [-9.875, 5.701, -11.977], [-4.119, 2.591, -12.091], [-14.016, 5.732, -11.892], [-16.037, 2.3, -11.931], [-1.98, 5.792, -11.793], [-6.023, 5.896, -11.686], [-8.016, 2.357, -11.776], [-11.947, 0.044, -11.264], [-13.815, 3.308, -11.307], [-10.151, 3.385, -11.152], [-3.982, 0.184, -11.144], [-15.999, 6.945, -11.062], [-2.023, 3.463, -11.046], [-8.046, 0.049, -10.949], [-6.05, 3.554, -10.919], [-12.029, 6.927, -8.731], [-14.014, 3.431, -8.76], [-10.081, 3.456, -8.66], [-3.999, 0.062, -8.652], [-16.024, 6.936, -8.599], [-1.999, 3.466, -8.589], [-8.052, 0.025, -8.522], [-6.02, 3.51, -8.5], [-12.065, 4.627, -7.816], [-14.006, 1.151, -7.813], [-16.005, 4.597, -7.816], [-10.084, 1.162, -7.776], [-8.078, 4.631, -7.777], [-1.984, 1.153, -7.774], [-3.991, 4.683, -7.782], [-6.014, 1.171, -7.761], [-6.02, 1.158, -5.325], [-8.027, 4.634, -5.325], [-2.007, 1.158, -5.325], [-4.013, 4.634, -5.325], [-14.047, 1.158, -5.325], [0.0, 4.634, -5.325], [-10.033, 1.158, -5.325], [-12.04, 4.634, -5.325], [-4.013, 2.317, -4.506], [-6.02, 5.793, -4.506], [0.0, 2.317, -4.506], [-2.007, 5.793, -4.506], [-12.04, 2.317, -4.506], [-14.047, 5.793, -4.506], [-8.027, 2.317, -4.506], [-10.033, 5.793, -4.506], [-4.013, 2.317, -2.048], [-6.02, 5.793, -2.048], [0.0, 2.317, -2.048], [-2.007, 5.793, -2.048], [-12.04, 2.317, -2.048], [-14.047, 5.793, -2.048], [-8.027, 2.317, -2.048], [-10.033, 5.793, -2.048], [-2.007, 3.476, -1.229], [-4.013, 6.951, -1.229], [-14.047, 3.476, -1.229], [0.0, 6.951, -1.229], [-10.033, 3.476, -1.229], [-12.04, 6.951, -1.229], [-6.02, 3.476, -1.229], [-8.027, 6.951, -1.229], [-2.007, 3.476, 1.229], [-4.013, 6.951, 1.229], [-14.047, 3.476, 1.229], [0.0, 6.951, 1.229], [-10.033, 3.476, 1.229], [-12.04, 6.951, 1.229], [-6.02, 3.476, 1.229], [-8.027, 6.951, 1.229], [0.0, 4.634, 2.048], [-2.007, 1.158, 2.048], [-12.04, 4.634, 2.048], [-14.047, 1.158, 2.048], [-8.027, 4.634, 2.048], [-10.033, 1.158, 2.048], [-4.013, 4.634, 2.048], [-6.02, 1.158, 2.048], [0.0, 4.634, 4.506], [-2.007, 1.158, 4.506], [-12.04, 4.634, 4.506], [-14.047, 1.158, 4.506], [-8.027, 4.634, 4.506], [-10.033, 1.158, 4.506], [-4.013, 4.634, 4.506], [-6.02, 1.158, 4.506], [-14.047, 5.793, 5.325], [0.0, 2.317, 5.325], [-10.033, 5.793, 5.325], [-12.04, 2.317, 5.325], [-6.02, 5.793, 5.325], [-8.027, 2.317, 5.325], [-2.007, 5.793, 5.325], [-4.013, 2.317, 5.325], [-14.062, 5.78, 7.772], [-2.014, 5.788, 7.778], [-12.005, 2.334, 7.793], [-0.012, 2.27, 7.804], [-4.021, 2.327, 7.798], [-10.024, 5.792, 7.777], [-8.034, 2.337, 7.796], [-6.058, 5.825, 7.79], [-14.049, 3.456, 8.569], [-12.038, 6.942, 8.547], [-6.031, 3.511, 8.613], [-2.004, 3.484, 8.622], [-4.029, 6.942, 8.603], [-0.012, 6.89, 8.678], [-10.004, 3.508, 8.697], [-8.068, 0.035, 8.661], [-14.003, 3.446, 11.011], [-12.044, 6.966, 10.979], [-6.002, 3.582, 11.071], [-1.965, 3.477, 11.09], [-4.061, 6.92, 11.067], [-0.04, 6.766, 11.175], [-9.935, 3.584, 11.202], [-8.136, 0.093, 11.146], [-14.079, 1.089, 11.773], [-12.026, 4.682, 11.929], [-6.05, 1.238, 11.778], [-2.051, 1.138, 11.798], [-3.988, 4.628, 12.005], [-7.891, 4.789, 12.158], [-15.971, 4.371, 12.183], [-10.209, 1.277, 12.054], [-15.578, 3.099, 14.424], [-7.475, 5.436, 14.584], [-11.084, 1.75, 14.411], [-12.858, 3.908, 14.531], [-13.765, 0.729, 14.497], [-1.794, 1.45, 14.486], [-6.178, 1.014, 14.492], [-4.678, 4.622, 14.802], [-10.15, 6.115, 14.352], [-8.561, 2.87, 15.062], [-1.26, 5.245, 14.911], [-4.075, 2.184, 16.021], [-12.06, 5.858, 16.314], [-0.868, 5.871, 17.523], [-8.757, 2.19, 17.687], [-11.478, 1.471, 17.243], [-3.654, -0.331, 17.188], [-10.102, 4.782, 17.982], [-2.087, 3.211, 17.827], [-14.238, 4.937, 17.836], [-6.062, 3.104, 17.899], [-15.637, 1.52, 17.154], [-7.693, -0.444, 17.25], [-5.646, 5.697, 18.976], [-13.675, 2.389, 18.943], [-13.254, -0.222, 20.102], [-5.217, 1.315, 20.201], [-9.269, 1.339, 20.255], [-1.252, -0.224, 20.111], [-10.492, 5.756, 20.533], [-2.449, 2.297, 20.43], [-3.633, 4.827, 20.719], [-11.714, 3.21, 20.772], [-7.708, 4.82, 20.805], [-15.737, 3.219, 20.774], [-15.309, 5.853, 21.891], [-7.295, 2.242, 22.025], [-6.826, -0.322, 23.098], [-14.853, 1.436, 23.099], [-2.848, 1.388, 23.017], [-10.85, -0.096, 23.067]]}, "structure_relaxed_in_r2scan": {"lattice_angstrom": [[0.0, 6.951, 0.0], [-16.053, 0.0, 0.0], [-0.632, -1.804, 40.862]], "species": ["Bi", "Bi", "Bi", "Bi", "Pt", "Pt", "Pt", "Pt", "Bi", "Bi", "Bi", "Bi", "Bi", "Bi", "Bi", "Bi", "Pt", "Pt", "Pt", "Ge", "Ge", "Ge", "Ge", "Ge", "Ge", "Ge", "Ge", "Ge", "Ge", "Ge", "Ge", "Ge", "Ge", "Ge", "Ge", "Ge", "Ge", "Ge", "Ge", "Ge", "Ge", "Ge", "Ge", "Ge", "Ge", "Ge", "Ge", "Ge", "Ge", "Ge", "Ge", "Ge", "Ge", "Ge", "Ge", "Ge", "Ge", "Ge", "Ge", "Ge", "Ge", "Ge", "Ge", "Ge", "Ge", "Ge", "Ge", "Ge", "Ge", "Ge", "Ge", "Ge", "Ge", "Ge", "Ge", "Ge", "Ge", "Ge", "Ge", "Ge", "Ge", "Ge", "Ge", "Ge", "Ge", "Ge", "Ge", "Ge", "Ge", "Ge", "Ge", "Ge", "Ge", "Ge", "Ge", "Ge", "Ge", "Ge", "Ge", "Ge", "Ge", "Ge", "Ge", "Ge", "Ge", "Ge", "Ge", "Ge", "Ge", "Ge", "Ge", "Ge", "Ge", "Ge", "Ge", "Ge", "Ge", "Ge", "Ge", "Ge", "Ge", "Ge", "Ge", "Ge", "Ge", "Ge", "Ge", "Ge", "Ge", "Ge", "Ge", "Ge", "Ge", "Ge", "Ge", "Ge", "Ge", "Ge", "Ge", "Ge", "Ge", "Ge", "Ge", "Ge", "Ge", "Ge", "Pt", "Pt", "Pt", "Bi", "Bi", "Bi", "Bi", "Bi", "Bi", "Bi", "Bi", "Pt", "Pt", "Pt", "Pt", "Bi", "Bi", "Bi", "Bi", "Bi", "Bi", "Bi", "Bi", "Pt", "Pt", "Bi", "Bi", "Bi", "Bi", "Pt", "Pt", "Bi", "Bi", "Bi", "Bi", "Pt", "Pt", "Bi", "Bi", "Bi", "Bi"], "cartesian_positions_angstrom": [[-12.764, 6.632, -17.228], [-4.702, 4.966, -17.105], [-0.729, 6.739, -17.247], [-8.826, 5.093, -17.156], [-3.459, 0.58, -17.548], [-11.552, 4.147, -17.434], [-8.379, 0.71, -15.965], [-0.278, 4.236, -16.002], [-3.383, 1.204, -14.879], [-14.336, 5.631, -14.626], [-0.293, 1.84, -14.666], [-11.568, 3.981, -14.623], [-10.776, 0.62, -14.465], [-6.386, 6.109, -14.349], [-2.429, 5.143, -14.405], [-7.513, 2.92, -14.46], [-9.118, 5.315, -14.314], [-4.74, 3.648, -14.377], [-11.871, 2.228, -12.352], [-9.872, 5.709, -11.951], [-4.119, 2.575, -12.093], [-14.0, 5.774, -11.85], [-16.018, 2.299, -11.892], [-1.997, 5.788, -11.769], [-6.034, 5.887, -11.642], [-8.018, 2.343, -11.798], [-11.914, 0.057, -11.211], [-13.793, 3.334, -11.259], [-10.108, 3.406, -11.114], [-3.992, 0.178, -11.133], [-16.015, 6.939, -11.041], [-2.027, 3.454, -11.033], [-8.04, 0.054, -10.927], [-6.054, 3.54, -10.919], [-12.033, 6.946, -8.695], [-14.026, 3.452, -8.725], [-10.082, 3.463, -8.634], [-4.004, 0.049, -8.64], [-16.042, 6.946, -8.578], [-2.008, 3.452, -8.579], [-8.053, 0.038, -8.506], [-6.026, 3.505, -8.499], [-12.064, 4.633, -7.812], [-14.021, 1.156, -7.811], [-16.03, 4.605, -7.817], [-10.077, 1.165, -7.767], [-8.069, 4.639, -7.78], [-2.001, 1.146, -7.767], [-3.997, 4.671, -7.787], [-6.009, 1.166, -7.761], [-6.02, 1.158, -5.325], [-8.027, 4.634, -5.325], [-2.007, 1.158, -5.325], [-4.013, 4.634, -5.325], [-14.047, 1.158, -5.325], [0.0, 4.634, -5.325], [-10.033, 1.158, -5.325], [-12.04, 4.634, -5.325], [-4.013, 2.317, -4.506], [-6.02, 5.793, -4.506], [0.0, 2.317, -4.506], [-2.007, 5.793, -4.506], [-12.04, 2.317, -4.506], [-14.047, 5.793, -4.506], [-8.027, 2.317, -4.506], [-10.033, 5.793, -4.506], [-4.013, 2.317, -2.048], [-6.02, 5.793, -2.048], [0.0, 2.317, -2.048], [-2.007, 5.793, -2.048], [-12.04, 2.317, -2.048], [-14.047, 5.793, -2.048], [-8.027, 2.317, -2.048], [-10.033, 5.793, -2.048], [-2.007, 3.476, -1.229], [-4.013, 6.951, -1.229], [-14.047, 3.476, -1.229], [0.0, 6.951, -1.229], [-10.033, 3.476, -1.229], [-12.04, 6.951, -1.229], [-6.02, 3.476, -1.229], [-8.027, 6.951, -1.229], [-2.007, 3.476, 1.229], [-4.013, 6.951, 1.229], [-14.047, 3.476, 1.229], [0.0, 6.951, 1.229], [-10.033, 3.476, 1.229], [-12.04, 6.951, 1.229], [-6.02, 3.476, 1.229], [-8.027, 6.951, 1.229], [0.0, 4.634, 2.048], [-2.007, 1.158, 2.048], [-12.04, 4.634, 2.048], [-14.047, 1.158, 2.048], [-8.027, 4.634, 2.048], [-10.033, 1.158, 2.048], [-4.013, 4.634, 2.048], [-6.02, 1.158, 2.048], [0.0, 4.634, 4.506], [-2.007, 1.158, 4.506], [-12.04, 4.634, 4.506], [-14.047, 1.158, 4.506], [-8.027, 4.634, 4.506], [-10.033, 1.158, 4.506], [-4.013, 4.634, 4.506], [-6.02, 1.158, 4.506], [-14.047, 5.793, 5.325], [0.0, 2.317, 5.325], [-10.033, 5.793, 5.325], [-12.04, 2.317, 5.325], [-6.02, 5.793, 5.325], [-8.027, 2.317, 5.325], [-2.007, 5.793, 5.325], [-4.013, 2.317, 5.325], [-14.058, 5.797, 7.768], [-2.015, 5.803, 7.769], [-12.0, 2.333, 7.789], [-0.014, 2.298, 7.793], [-4.018, 2.33, 7.795], [-10.026, 5.795, 7.782], [-8.03, 2.339, 7.794], [-6.053, 5.826, 7.792], [-14.043, 3.462, 8.525], [-12.04, 6.945, 8.548], [-6.025, 3.507, 8.592], [-2.01, 3.499, 8.591], [-4.024, 6.943, 8.591], [-0.011, 6.916, 8.632], [-10.0, 3.501, 8.686], [-8.065, 0.033, 8.65], [-13.993, 3.487, 10.959], [-12.065, 6.989, 10.986], [-6.006, 3.576, 11.056], [-1.981, 3.504, 11.048], [-4.064, 6.941, 11.057], [-0.056, 6.843, 11.127], [-9.904, 3.59, 11.196], [-8.152, 0.088, 11.141], [-14.102, 1.145, 11.728], [-12.004, 4.676, 11.85], [-6.064, 1.231, 11.749], [-2.061, 1.17, 11.778], [-3.992, 4.632, 11.949], [-7.867, 4.788, 12.147], [-15.977, 4.467, 12.024], [-10.215, 1.282, 12.042], [-15.523, 3.268, 14.176], [-7.44, 5.429, 14.588], [-11.073, 1.776, 14.447], [-12.842, 3.986, 14.455], [-13.797, 0.835, 14.481], [-1.703, 1.578, 14.45], [-6.142, 1.019, 14.469], [-4.646, 4.601, 14.732], [-10.108, 6.125, 14.3], [-8.581, 2.85, 15.058], [-1.204, 5.329, 14.836], [-4.035, 2.17, 16.003], [-11.94, 5.81, 16.339], [-0.861, 5.736, 17.532], [-8.779, 2.169, 17.696], [-11.476, 1.449, 17.237], [-3.635, -0.369, 17.158], [-10.006, 4.821, 18.024], [-2.048, 3.134, 17.833], [-14.176, 4.828, 17.805], [-6.033, 3.074, 17.877], [-15.636, 1.272, 17.298], [-7.63, -0.413, 17.242], [-5.615, 5.669, 18.955], [-13.694, 2.282, 19.004], [-13.302, -0.339, 20.141], [-5.205, 1.303, 20.199], [-9.26, 1.285, 20.291], [-1.286, -0.31, 20.126], [-10.511, 5.705, 20.59], [-2.458, 2.237, 20.43], [-3.682, 4.771, 20.747], [-11.716, 3.138, 20.81], [-7.678, 4.784, 20.815], [-15.766, 3.159, 20.786], [-15.359, 5.808, 21.927], [-7.298, 2.208, 22.056], [-6.877, -0.361, 23.139], [-14.904, 1.405, 23.14], [-2.887, 1.423, 23.042], [-10.962, -0.165, 23.134]]}}, {"contact_face": "(201)", "contact_strains_percent": [6.1, 2.7], "area_angstrom2": 111.6, "formula": "Bi37Ge127Pt20", "electron_barrier_eV": 0.64, "hole_barrier_eV": 0.01, "interface_energy_J_per_m2": 0.65, "k_mesh": [4, 2, 1], "largest_force_eV_per_angstrom": 0.074, "relaxation_settled": true, "thickest_mixed_layer_angstrom": 0.0, "contact_atoms": 57, "contact_atoms_over_3.6_angstrom_from_the_semiconductors": 38, "structure_from_the_learned_potential": {"lattice_angstrom": [[0.0, 6.951, 0.0], [-16.053, 0.0, 0.0], [-6.705, 2.764, 39.846]], "species": ["Pt", "Pt", "Bi", "Bi", "Bi", "Bi", "Pt", "Pt", "Bi", "Bi", "Bi", "Bi", "Pt", "Pt", "Ge", "Ge", "Ge", "Ge", "Ge", "Ge", "Ge", "Ge", "Ge", "Ge", "Ge", "Ge", "Ge", "Ge", "Ge", "Ge", "Ge", "Ge", "Ge", "Ge", "Ge", "Ge", "Ge", "Ge", "Ge", "Ge", "Ge", "Ge", "Ge", "Ge", "Ge", "Ge", "Ge", "Ge", "Ge", "Ge", "Ge", "Ge", "Ge", "Ge", "Ge", "Ge", "Ge", "Ge", "Ge", "Ge", "Ge", "Ge", "Ge", "Ge", "Ge", "Ge", "Ge", "Ge", "Ge", "Ge", "Ge", "Ge", "Ge", "Ge", "Ge", "Ge", "Ge", "Ge", "Ge", "Ge", "Ge", "Ge", "Ge", "Ge", "Ge", "Ge", "Ge", "Ge", "Ge", "Ge", "Ge", "Ge", "Ge", "Ge", "Ge", "Ge", "Ge", "Ge", "Ge", "Ge", "Ge", "Ge", "Ge", "Ge", "Ge", "Ge", "Ge", "Ge", "Ge", "Ge", "Ge", "Ge", "Ge", "Ge", "Ge", "Ge", "Ge", "Ge", "Ge", "Ge", "Ge", "Ge", "Ge", "Ge", "Ge", "Ge", "Ge", "Ge", "Ge", "Ge", "Ge", "Ge", "Ge", "Ge", "Ge", "Ge", "Ge", "Ge", "Ge", "Ge", "Ge", "Pt", "Bi", "Pt", "Bi", "Pt", "Bi", "Bi", "Bi", "Pt", "Bi", "Bi", "Bi", "Bi", "Pt", "Pt", "Bi", "Bi", "Bi", "Bi", "Pt", "Pt", "Bi", "Bi", "Bi", "Bi", "Pt", "Pt", "Bi", "Bi", "Bi", "Bi", "Pt", "Pt", "Bi", "Bi", "Bi", "Bi", "Pt", "Pt", "Bi", "Bi", "Bi", "Bi"], "cartesian_positions_angstrom": [[-7.544, 2.555, -16.17], [-15.749, 5.913, -16.015], [-10.278, 3.668, -16.104], [-14.651, 1.548, -15.802], [-7.938, 0.126, -14.785], [-4.216, 4.996, -14.716], [-3.006, 2.5, -14.459], [-10.655, 5.97, -14.504], [-1.812, 6.883, -14.379], [-13.552, 5.113, -14.314], [-11.477, 1.62, -14.225], [-7.855, 3.892, -13.842], [-13.94, 2.469, -13.332], [-6.114, 5.7, -12.578], [-3.984, 2.251, -12.218], [-0.007, 2.318, -12.078], [-10.168, 5.82, -12.063], [-2.029, 5.885, -11.796], [-14.078, 5.906, -11.733], [-7.998, 2.268, -11.631], [-12.043, 2.316, -11.546], [-4.264, 6.871, -11.321], [-7.954, 6.764, -11.286], [-5.884, 3.597, -11.253], [-2.031, 3.466, -11.247], [-0.052, 0.103, -10.977], [-10.01, 3.565, -10.98], [-14.162, 3.581, -10.96], [-12.03, 6.926, -10.879], [-4.069, 6.952, -8.769], [-7.995, 6.927, -8.741], [-2.012, 3.473, -8.712], [-5.968, 3.501, -8.714], [-0.024, 0.008, -8.541], [-10.004, 3.497, -8.541], [-14.051, 3.447, -8.518], [-12.012, 6.928, -8.474], [-6.024, 1.174, -7.836], [-3.996, 4.663, -7.82], [-2.071, 1.164, -7.82], [-7.966, 4.648, -7.797], [-9.971, 1.146, -7.785], [-0.028, 4.615, -7.778], [-14.05, 1.129, -7.743], [-12.03, 4.605, -7.737], [-6.02, 1.158, -5.325], [-8.027, 4.634, -5.325], [-2.007, 1.158, -5.325], [-4.013, 4.634, -5.325], [-14.047, 1.158, -5.325], [-0.0, 4.634, -5.325], [-10.033, 1.158, -5.325], [-12.04, 4.634, -5.325], [-4.013, 2.317, -4.506], [-6.02, 5.793, -4.506], [0.0, 2.317, -4.506], [-2.007, 5.793, -4.506], [-12.04, 2.317, -4.506], [-14.047, 5.793, -4.506], [-8.027, 2.317, -4.506], [-10.033, 5.793, -4.506], [-4.013, 2.317, -2.048], [-6.02, 5.793, -2.048], [-0.0, 2.317, -2.048], [-2.007, 5.793, -2.048], [-12.04, 2.317, -2.048], [-14.047, 5.793, -2.048], [-8.027, 2.317, -2.048], [-10.033, 5.793, -2.048], [-2.007, 3.476, -1.229], [-4.013, 6.951, -1.229], [-14.047, 3.476, -1.229], [0.0, 6.951, -1.229], [-10.033, 3.476, -1.229], [-12.04, 6.951, -1.229], [-6.02, 3.476, -1.229], [-8.027, 6.951, -1.229], [-2.007, 3.476, 1.229], [-4.013, 6.951, 1.229], [-14.047, 3.476, 1.229], [-0.0, 6.951, 1.229], [-10.033, 3.476, 1.229], [-12.04, 6.951, 1.229], [-6.02, 3.476, 1.229], [-8.027, 6.951, 1.229], [0.0, 4.634, 2.048], [-2.007, 1.158, 2.048], [-12.04, 4.634, 2.048], [-14.047, 1.158, 2.048], [-8.027, 4.634, 2.048], [-10.033, 1.158, 2.048], [-4.013, 4.634, 2.048], [-6.02, 1.158, 2.048], [-0.0, 4.634, 4.506], [-2.007, 1.158, 4.506], [-12.04, 4.634, 4.506], [-14.047, 1.158, 4.506], [-8.027, 4.634, 4.506], [-10.033, 1.158, 4.506], [-4.013, 4.634, 4.506], [-6.02, 1.158, 4.506], [-14.047, 5.793, 5.325], [0.0, 2.317, 5.325], [-10.033, 5.793, 5.325], [-12.04, 2.317, 5.325], [-6.02, 5.793, 5.325], [-8.027, 2.317, 5.325], [-2.007, 5.793, 5.325], [-4.013, 2.317, 5.325], [-6.032, 5.81, 7.762], [-2.044, 5.789, 7.772], [-3.998, 2.343, 7.782], [-14.04, 5.742, 7.785], [-8.038, 2.326, 7.793], [-10.046, 5.784, 7.793], [-16.023, 2.351, 7.805], [-12.034, 2.29, 7.808], [-16.063, 6.943, 8.485], [-4.043, 0.026, 8.598], [-6.018, 3.498, 8.573], [-8.032, 6.95, 8.611], [-1.994, 3.492, 8.669], [-12.065, 6.91, 8.65], [-10.046, 3.48, 8.657], [-13.996, 3.455, 8.731], [-0.118, 6.946, 10.913], [-4.132, 0.079, 11.049], [-6.032, 3.533, 11.018], [-8.025, 0.021, 11.076], [-2.016, 3.518, 11.163], [-12.086, 6.798, 11.131], [-10.046, 3.537, 11.14], [-13.918, 3.434, 11.268], [-10.089, 1.146, 11.728], [-2.088, 1.125, 11.917], [-14.142, 1.001, 11.907], [-15.971, 4.635, 11.917], [-4.092, 4.717, 11.97], [-6.112, 1.286, 11.995], [-7.99, 4.665, 11.948], [-11.909, 4.61, 12.381], [-15.61, 6.493, 13.53], [-15.555, 2.242, 14.32], [-1.999, 0.786, 14.369], [-3.649, 2.934, 14.406], [-6.206, 1.774, 14.376], [-10.268, 0.526, 14.364], [-4.623, 6.414, 14.596], [-8.182, 4.002, 14.635], [-11.266, 4.99, 14.805], [-1.367, 5.086, 15.135], [-13.737, 6.133, 15.472], [-11.676, 2.584, 16.14], [-7.84, 0.627, 16.227], [-6.462, 5.258, 16.535], [-14.287, 1.668, 16.681], [-5.339, 2.82, 16.929], [-0.949, 0.859, 17.018], [-14.819, 4.25, 17.674], [-10.849, 5.99, 17.608], [-9.67, 1.71, 18.021], [-1.46, 5.21, 17.93], [-8.445, 4.251, 18.364], [-4.256, 6.151, 18.192], [-2.094, 2.737, 19.136], [-13.919, 0.754, 19.244], [-4.8, 1.726, 19.409], [-12.766, 5.157, 19.468], [-11.571, 2.633, 19.845], [-7.532, 0.787, 19.753], [-5.248, 4.34, 20.496], [-1.166, 6.134, 20.511], [-16.015, 1.733, 20.881], [-7.985, 5.217, 20.946], [-14.817, 4.279, 21.184], [-10.694, 6.126, 21.274], [-8.438, 2.633, 22.004], [-4.423, 0.795, 21.989], [-11.138, 1.76, 22.45], [-3.217, 5.195, 22.295], [-1.99, 2.625, 22.622], [-13.842, 1.002, 22.699], [-11.613, 4.332, 23.569], [-7.719, 6.175, 23.572]]}, "structure_relaxed_in_r2scan": {"lattice_angstrom": [[0.0, 6.951, 0.0], [-16.053, 0.0, 0.0], [-6.614, 2.772, 39.855]], "species": ["Pt", "Pt", "Bi", "Bi", "Bi", "Bi", "Pt", "Pt", "Bi", "Bi", "Bi", "Bi", "Pt", "Pt", "Ge", "Ge", "Ge", "Ge", "Ge", "Ge", "Ge", "Ge", "Ge", "Ge", "Ge", "Ge", "Ge", "Ge", "Ge", "Ge", "Ge", "Ge", "Ge", "Ge", "Ge", "Ge", "Ge", "Ge", "Ge", "Ge", "Ge", "Ge", "Ge", "Ge", "Ge", "Ge", "Ge", "Ge", "Ge", "Ge", "Ge", "Ge", "Ge", "Ge", "Ge", "Ge", "Ge", "Ge", "Ge", "Ge", "Ge", "Ge", "Ge", "Ge", "Ge", "Ge", "Ge", "Ge", "Ge", "Ge", "Ge", "Ge", "Ge", "Ge", "Ge", "Ge", "Ge", "Ge", "Ge", "Ge", "Ge", "Ge", "Ge", "Ge", "Ge", "Ge", "Ge", "Ge", "Ge", "Ge", "Ge", "Ge", "Ge", "Ge", "Ge", "Ge", "Ge", "Ge", "Ge", "Ge", "Ge", "Ge", "Ge", "Ge", "Ge", "Ge", "Ge", "Ge", "Ge", "Ge", "Ge", "Ge", "Ge", "Ge", "Ge", "Ge", "Ge", "Ge", "Ge", "Ge", "Ge", "Ge", "Ge", "Ge", "Ge", "Ge", "Ge", "Ge", "Ge", "Ge", "Ge", "Ge", "Ge", "Ge", "Ge", "Ge", "Ge", "Ge", "Ge", "Ge", "Ge", "Pt", "Bi", "Pt", "Bi", "Pt", "Bi", "Bi", "Bi", "Pt", "Bi", "Bi", "Bi", "Bi", "Pt", "Pt", "Bi", "Bi", "Bi", "Bi", "Pt", "Pt", "Bi", "Bi", "Bi", "Bi", "Pt", "Pt", "Bi", "Bi", "Bi", "Bi", "Pt", "Pt", "Bi", "Bi", "Bi", "Bi", "Pt", "Pt", "Bi", "Bi", "Bi", "Bi"], "cartesian_positions_angstrom": [[-7.602, 2.524, -16.171], [-15.74, 5.902, -15.997], [-10.28, 3.662, -16.062], [-14.661, 1.548, -15.768], [-7.964, 0.078, -14.794], [-4.203, 5.029, -14.711], [-3.014, 2.517, -14.455], [-10.677, 5.996, -14.512], [-1.78, 6.873, -14.31], [-13.537, 5.111, -14.304], [-11.503, 1.62, -14.218], [-7.759, 3.843, -13.819], [-13.964, 2.458, -13.284], [-6.112, 5.688, -12.51], [-3.968, 2.262, -12.197], [-0.002, 2.332, -11.988], [-10.154, 5.825, -12.078], [-2.036, 5.888, -11.754], [-14.08, 5.918, -11.737], [-7.993, 2.267, -11.594], [-12.068, 2.327, -11.523], [-4.266, 6.895, -11.3], [-7.959, 6.772, -11.26], [-5.874, 3.593, -11.223], [-2.021, 3.488, -11.215], [-0.045, 0.105, -10.949], [-10.013, 3.575, -11.002], [-14.152, 3.604, -10.924], [-12.025, 6.923, -10.89], [-4.065, 6.957, -8.763], [-8.001, 6.93, -8.725], [-2.011, 3.474, -8.686], [-5.972, 3.499, -8.695], [-0.011, 0.021, -8.522], [-10.022, 3.497, -8.549], [-14.051, 3.457, -8.483], [-12.009, 6.939, -8.476], [-6.022, 1.164, -7.839], [-3.997, 4.664, -7.823], [-2.064, 1.159, -7.821], [-7.977, 4.644, -7.804], [-9.976, 1.152, -7.793], [-0.032, 4.627, -7.782], [-14.04, 1.133, -7.745], [-12.026, 4.614, -7.741], [-6.02, 1.158, -5.325], [-8.027, 4.634, -5.325], [-2.007, 1.158, -5.325], [-4.013, 4.634, -5.325], [-14.047, 1.158, -5.325], [0.0, 4.634, -5.325], [-10.033, 1.158, -5.325], [-12.04, 4.634, -5.325], [-4.013, 2.317, -4.506], [-6.02, 5.793, -4.506], [0.0, 2.317, -4.506], [-2.007, 5.793, -4.506], [-12.04, 2.317, -4.506], [-14.047, 5.793, -4.506], [-8.027, 2.317, -4.506], [-10.033, 5.793, -4.506], [-4.013, 2.317, -2.048], [-6.02, 5.793, -2.048], [0.0, 2.317, -2.048], [-2.007, 5.793, -2.048], [-12.04, 2.317, -2.048], [-14.047, 5.793, -2.048], [-8.027, 2.317, -2.048], [-10.033, 5.793, -2.048], [-2.007, 3.476, -1.229], [-4.013, 6.951, -1.229], [-14.047, 3.476, -1.229], [0.0, 6.951, -1.229], [-10.033, 3.476, -1.229], [-12.04, 6.951, -1.229], [-6.02, 3.476, -1.229], [-8.027, 6.951, -1.229], [-2.007, 3.476, 1.229], [-4.013, 6.951, 1.229], [-14.047, 3.476, 1.229], [0.0, 6.951, 1.229], [-10.033, 3.476, 1.229], [-12.04, 6.951, 1.229], [-6.02, 3.476, 1.229], [-8.027, 6.951, 1.229], [0.0, 4.634, 2.048], [-2.007, 1.158, 2.048], [-12.04, 4.634, 2.048], [-14.047, 1.158, 2.048], [-8.027, 4.634, 2.048], [-10.033, 1.158, 2.048], [-4.013, 4.634, 2.048], [-6.02, 1.158, 2.048], [0.0, 4.634, 4.506], [-2.007, 1.158, 4.506], [-12.04, 4.634, 4.506], [-14.047, 1.158, 4.506], [-8.027, 4.634, 4.506], [-10.033, 1.158, 4.506], [-4.013, 4.634, 4.506], [-6.02, 1.158, 4.506], [-14.047, 5.793, 5.325], [0.0, 2.317, 5.325], [-10.033, 5.793, 5.325], [-12.04, 2.317, 5.325], [-6.02, 5.793, 5.325], [-8.027, 2.317, 5.325], [-2.007, 5.793, 5.325], [-4.013, 2.317, 5.325], [-6.032, 5.803, 7.761], [-2.046, 5.78, 7.782], [-4.008, 2.343, 7.782], [-14.03, 5.742, 7.793], [-8.037, 2.322, 7.795], [-10.036, 5.785, 7.794], [-16.029, 2.356, 7.816], [-12.031, 2.296, 7.811], [-16.059, 6.937, 8.464], [-4.045, 0.021, 8.569], [-6.022, 3.491, 8.573], [-8.023, 6.944, 8.605], [-2.006, 3.481, 8.666], [-12.053, 6.912, 8.629], [-10.043, 3.474, 8.645], [-13.999, 3.445, 8.729], [-0.128, 6.981, 10.902], [-4.145, 0.074, 11.012], [-6.041, 3.536, 11.019], [-8.027, 0.004, 11.071], [-2.038, 3.506, 11.175], [-12.086, 6.793, 11.108], [-10.049, 3.537, 11.126], [-13.913, 3.444, 11.278], [-10.087, 1.14, 11.685], [-2.121, 1.108, 11.901], [-14.126, 0.999, 11.856], [-15.991, 4.648, 11.838], [-4.104, 4.73, 11.934], [-6.106, 1.27, 11.969], [-8.006, 4.646, 11.93], [-11.906, 4.612, 12.362], [-15.604, 6.486, 13.464], [-15.615, 2.272, 14.278], [-1.989, 0.734, 14.359], [-3.626, 2.912, 14.362], [-6.181, 1.76, 14.362], [-10.293, 0.502, 14.319], [-4.635, 6.364, 14.55], [-8.236, 3.972, 14.621], [-11.304, 4.988, 14.804], [-1.324, 5.023, 15.11], [-13.764, 6.152, 15.418], [-11.704, 2.551, 16.098], [-7.856, 0.646, 16.168], [-6.505, 5.225, 16.458], [-14.32, 1.669, 16.641], [-5.279, 2.823, 16.936], [-0.959, 0.874, 16.991], [-14.819, 4.249, 17.63], [-10.831, 5.982, 17.6], [-9.684, 1.687, 17.996], [-1.442, 5.225, 17.918], [-8.443, 4.225, 18.357], [-4.277, 6.153, 18.158], [-2.089, 2.745, 19.098], [-13.904, 0.74, 19.189], [-4.85, 1.725, 19.409], [-12.756, 5.152, 19.445], [-11.565, 2.626, 19.856], [-7.563, 0.812, 19.778], [-5.256, 4.359, 20.491], [-1.177, 6.149, 20.496], [-15.978, 1.733, 20.868], [-7.982, 5.226, 20.948], [-14.807, 4.297, 21.185], [-10.698, 6.092, 21.296], [-8.406, 2.642, 22.054], [-4.363, 0.838, 21.979], [-11.1, 1.771, 22.45], [-3.2, 5.205, 22.316], [-1.925, 2.651, 22.623], [-13.801, 1.014, 22.675], [-11.585, 4.327, 23.648], [-7.63, 6.174, 23.582]]}}], "notes_on_the_results": {"notes": ["at hole barriers under 0.02 eV the Fermi level is inside r²SCAN's own valence band, whose holes may hold the barrier up"]}, "run_times": ["structure search with the learned potential PET-MAD, 2 runs (180 to 187 atoms): 483 to 816 s each on 16 vCPUs (AMD EPYC, Intel Xeon).", "r²SCAN relaxation in our DFT code (187 atoms): 286 s on 60 vCPUs (Intel Xeon).", "r²SCAN single point in our DFT code (187 atoms): 713 s on 60 vCPUs (Intel Xeon).", "structure search with the learned potential PET-MAD (184 atoms): 1,385 s on 16 vCPUs (AMD EPYC).", "r²SCAN relaxation of a contact's cell in our DFT code (184 atoms): 194 s on 32 vCPUs (AMD EPYC).", "r²SCAN single point of a contact's cell in our DFT code (184 atoms): 128 s on 60 vCPUs (AMD EPYC).", "r²SCAN single point of the bulk semiconductor in our DFT code (2 atoms): 7 s on 16 vCPUs (Intel Xeon).", "r²SCAN single points of the bulk references in our DFT code, 3 runs (2 to 12 atoms): 7 to 25 s each on 8 vCPUs (Intel Xeon).", "r²SCAN single points of the bulk references in our DFT code (1 atoms): 4 s on 16 vCPUs (AMD EPYC)."]}